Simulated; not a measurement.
{"formula": "BaLaIn6", "space_group": "Pmm2", "property": "Bader charges", "method": {"name": "r²SCAN, with Bader's analysis of the density", "program": "our DFT code", "known_error": "In our tests on over 100 crystals, our DFT code's and VASP's mean charges of an element differed by 0.01 e in the median, and by about 0.3 e at most, in perchlorates, where our DFT code's match a calculation with all the electrons."}, "notes": ["Sites are numbered by element in the order of the structure's list, and are given only where an element's atoms differ by 0.05 e or more.", "A Bader charge is not an oxidation state: in a salt it's usually smaller, and in an alloy it also counts how the atoms share the space.", "Our own script averages the atoms' charges, and gives any maximum of the density on a bond between two like atoms of a non-metal or metalloid to those atoms.", "Electrons between the atoms, as in an electride, count as an atom's unless the density has a maximum there."], "values": {"mean_charges_e": {"Ba": 1.15, "La": 1.34, "In": -0.42}, "charges_of_unlike_sites_e": {"In1": -0.4, "In2": -0.37, "In3": -0.44, "In4": -0.42}, "mean_basin_volumes_Å3": {"Ba": 28.4, "La": 26.8, "In": 30.0}}, "structure": {"cell": {"a": 5.015, "b": 6.888, "c": 6.805}, "sites": [["Ba", "1a", 0, 0, 0], ["La", "1d", 0.5, 0.5, 0.2222], ["In", "1b", 0, 0.5, 0.8738], ["In", "1c", 0.5, 0, 0.3778], ["In", "2g", 0, 0.2705, 0.4691], ["In", "2h", 0.5, 0.2629, 0.7482]], "relaxed_in": "r²SCAN", "starting_structure": "a calculated one from the Alexandria database"}, "ground_state": {"method": "r²SCAN", "program": "our DFT code", "energy_above_hull_meV_per_atom": 87, "magnetic_order": "none"}, "repeats": [{"of": "Bader's analysis", "report": ["The program critic2 divided VASP's r²SCAN density of our DFT code's structure among the atoms by Bader's method.", "Bader charges, in e, as each element's mean: Ba +1.14, La +1.33 and In −0.41.", "Where an element's atoms differ, their charges by site are: In1 −0.40, In2 −0.37, In3 −0.44 and In4 −0.42."]}], "run_times": {"this_property": ["Our DFT code, r²SCAN single point with Bader charges (8 atoms, 350 k-points): 27 s on 4 vCPUs (AMD EPYC)."]}}